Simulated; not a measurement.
{"formula": "CsLi2I3", "space_group": "P-4m2", "property": "refractive index and optical absorption", "method": {"name": "r²SCAN with spin–orbit coupling, by independent particles, with the shift that would give HSE06's gap without the coupling, and without excitons, local fields or phonons", "program": "dft", "known_error": "In our tests it missed 15 measured gaps of compounds of Tl, Pb or Bi by 0.4 eV on average, mostly too low, and eight refractive indices were 4% too high."}, "notes": ["Each transition is smeared by 0.1 eV, which limits how well an onset is placed.", "The onsets rest on HSE06's gap, which is too narrow in such halides, and leave out excitons, which lower a real edge and so take back part of that error. In our tests on five, that gap lay from 1.5 eV under the measured edge of absorption to 0.3 above it.", "The remaining notes are on the crystal's structure and ground state.", "The gap of a halide in r²SCAN+rVV10 is typically 25 to 35% too narrow, by our tests.", "With spin–orbit coupling a gap in r²SCAN+rVV10 is usually too narrow, so it needn't be nearer the real one than the gap without."], "structure": {"cell": {"a": 4.529, "c": 10.781}, "sites": [["Cs", "1a", 0, 0, 0], ["Li", "2g", 0, 0.5, 0.356], ["I", "1d", 0, 0, 0.5], ["I", "2f", 0.5, 0.5, 0.2058]], "relaxed_in": "r²SCAN+rVV10", "starting_structure": "a calculated one from the Materials Project"}, "values": {"refractive_index_at_long_wavelengths": 1.82, "electronic_permittivity": 3.31, "refractive_index_at_589_nm": 1.86, "birefringence_at_long_wavelengths": 0.0, "birefringence_at_589_nm": 0.0, "abbe_number": 27, "onset_of_direct_absorption_at_1_per_μm_eV": 4.96, "onset_above_band_gap_eV": 0.1, "onset_of_direct_absorption_at_10_per_μm_eV": 5.69, "direct_absorption_at_589_nm_per_μm": 0, "efficiency_of_an_ideal_solar_cell_0.5_μm_thick_by_direct_absorption_percent": 0.0}, "ground_state": {"method": "r²SCAN+rVV10", "program": "dft", "energy_above_hull_meV_per_atom": 5, "magnetic_order": "none"}, "notes_on_the_results": {"notes": ["Every transition is moved up by 0.39 eV, which without the coupling would make the least direct gap 5.15 eV, as in HSE06. The coupling narrows r²SCAN's least direct gap by 0.28 eV, to 4.47 eV, which the shift makes 4.86 eV. It narrows r²SCAN's band gap by 0.29 eV, and the same change turns the 5.15 eV in HSE06 into 4.86 eV.", "Some polarisation reaches 1 per μm at 4.93 eV, and at 5.03 eV all of them do, a spread of 0.10 eV. By axis, it is first reached at 4.93 eV across c and 5.03 eV along c.", "Up to 12 eV, the mean ε₂, smoothed by 0.1 eV, has a peak of 6.5 at 7.9 eV.", "Without the coupling, by the same functional and shift, absorption would reach 1 per μm at 5.21 eV, which is 0.06 eV above its band gap of 5.15 eV; the spread between polarisations would be 0.17 eV; the index at 589 nm would be 1.86; the Abbe number would be 27.8; a film's efficiency would be 0.0%."]}, "run_times": {"this_property": ["r²SCAN single point, 2 runs (6 atoms): 8 s (75 k-points) and 15 s (192 k-points) on 4 vCPUs (Intel Xeon).", "r²SCAN single point with band energies, 2 runs (6 atoms, 75 k-points): 15 s (bands at 40 k-points) and 16 s (bands at 20 k-points) on 4 vCPUs (Intel Xeon).", "HSE06 single point with band energies (6 atoms, 32 k-points, bands at 1 k-point): 11 s on 16 vCPUs (Intel Xeon).", "r²SCAN+SOC single point with band energies (6 atoms, 75 k-points, with a search for the band edges over many further k-points): 9 s on 16 vCPUs (Intel Xeon).", "r²SCAN+SOC single point with independent-particle optics (6 atoms, 72 k-points, 9,000-point k-mesh for the optics, 142 bands): 17 min on 16 vCPUs (Intel Xeon).", "r²SCAN single point with independent-particle optics (6 atoms, 72 k-points, 9,000-point k-mesh for the optics, 71 bands): 2.4 min on 16 vCPUs (Intel Xeon).", "r²SCAN single point with independent-particle optics (6 atoms, 72 k-points, 71 bands, k·p interpolation between the k-points): 58 s on 4 vCPUs (Intel Xeon).", "Together these used 5.4 vCPU-hours."]}}